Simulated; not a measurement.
{"formula": "Li2Th(AsO4)2", "space_group": "P2_1/c", "property": "refractive index and optical absorption", "method": {"name": "r²SCAN by independent particles, moved to HSE06's gap, without excitons, local fields, phonons or spin–orbit coupling", "program": "dft", "known_error": "In our tests on 54 crystals with direct gaps over 1.2 eV, it missed the refractive index measured below the gap by 3% on average, while Abbe numbers were about a quarter too high, and absorption near the edge was often only half the measured."}, "notes": ["The onsets share the error of HSE06's gap. In our tests on 19 crystals other than halides to which it gave over 6 eV, HSE06 missed the measured gap, mostly an edge of absorption, by 0.65 eV on average, and was usually too narrow.", "The remaining notes are on the crystal's structure and ground state.", "The gap in r²SCAN is typically 20 to 30% too narrow, by our tests."], "structure": {"cell": {"a": 9.069, "b": 13.746, "c": 5.65, "beta": 106.06}, "sites": [["Li", "4e", 0.1047, 0.2473, 0.413], ["Li", "4e", 0.2354, 0.0652, 0.7108], ["Th", "4e", 0.3742, 0.6347, 0.5676], ["As", "4e", 0.1387, 0.6224, 0.9082], ["As", "4e", 0.3737, 0.1337, 0.2753], ["O", "4e", 0.047, 0.1473, 0.6373], ["O", "4e", 0.1867, 0.5485, 0.704], ["O", "4e", 0.2033, 0.1853, 0.2047], ["O", "4e", 0.2171, 0.5754, 0.192], ["O", "4e", 0.2298, 0.7254, 0.8497], ["O", "4e", 0.3965, 0.0549, 0.0526], ["O", "4e", 0.4225, 0.0916, 0.5669], ["O", "4e", 0.5096, 0.2149, 0.2369]], "relaxed_in": "r²SCAN", "starting_structure": "a measured one from the Crystallography Open Database"}, "values": {"refractive_index_at_long_wavelengths": 1.76, "electronic_permittivity": 3.09, "refractive_index_at_589_nm": 1.78, "refractive_index_at_589_nm_by_polarisation": {"along b": 1.76, "at 44° from a": 1.77, "at 28° from c": 1.8}, "birefringence_at_long_wavelengths": 0.043, "birefringence_at_589_nm": 0.044, "abbe_number": 52, "onset_of_direct_absorption_at_1_per_μm_eV": 6.46, "onset_above_band_gap_eV": 0.21, "onset_of_direct_absorption_at_10_per_μm_eV": 6.9, "direct_absorption_at_589_nm_per_μm": 0, "efficiency_of_an_ideal_solar_cell_0.5_μm_thick_by_direct_absorption_percent": 0.0}, "ground_state": {"method": "r²SCAN", "program": "dft", "energy_above_hull_meV_per_atom": 1, "magnetic_order": "none"}, "notes_on_the_results": {"notes": ["Every transition is moved up by 1.21 eV, which makes the least direct gap 6.25 eV, as in HSE06. That is also its band gap.", "The transition across r²SCAN's least direct gap, at Γ, is forbidden or nearly so: its Kane energy 2|p|²/m is under 0.01 eV. The first transition at that point whose mean Kane energy is 1 eV or more lies 0.16 eV higher.", "Some polarisation reaches 1 per μm at 6.41 eV, and at 6.75 eV all of them do, a spread of 0.34 eV. The first polarisation lies along b and the last at 6° from a, 90° apart.", "Up to 13 eV, the mean ε₂, smoothed by 0.1 eV, has peaks of 3.3 at 8.4 eV and 3.6 at 11.1 eV."]}, "run_times": {"this_property": ["HSE06 single point with band energies (52 atoms, 8 k-points, bands at 4 k-points): 35 s on 32 vCPUs (AMD EPYC).", "r²SCAN single point with independent-particle optics (52 atoms, 24 k-points, 12-point k-mesh for the optics, 388 bands, k·p interpolation between the k-points): 95 s on 16 vCPUs (AMD EPYC).", "r²SCAN single point with independent-particle optics (52 atoms, 24 k-points, 1 k-point for the optics, 143 empty bands): 40 s on 16 vCPUs (AMD EPYC).", "Together these used 55 vCPU-minutes."]}}